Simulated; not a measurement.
{"formula": "La4NiSn8", "space_group": "Pmm2", "property": "surface energy and work function", "of": {"face": "(0 0 1)", "terminations": ["La, with Sn at 0.87 Å and Sn at 2.73 Å beneath it as cut", "2 Sn, with La at 2.61 Å, Sn at 3.51 Å and Sn at 5.40 Å beneath it as cut"]}, "method": {"name": "r²SCAN on a slab", "program": "dft", "known_error": "In our r²SCAN tests, work functions were 0.2 eV too low on average and up to 0.7 (37 faces of 16 crystals), and five elements' mean surface energies within 21% of measurement; compounds' are untested."}, "notes": ["The surface stress is rough: in our test on one face of a metal, it went from 0.8 to 1.9 N/m with the mesh and the thickness.", "The cut breaks 19.6 La–Sn (3.44 to 3.47 Å) bonds per nm², for the two new faces together.", "The slab's two sides differ, so its energy and stress are their means, and any pair of numbers is in the order of the terminations.", "The slab is bare and stoichiometric. A learned potential (PET-OMat) chose its cut and starting positions, from which r²SCAN relaxed it, with its middle held. A reconstruction may have been missed, and no other thickness was tried.", "The values leave out spin–orbit coupling."], "structure": {"cell": {"a": 4.478, "b": 4.564, "c": 17.914}, "sites": [["La", "1a", 0, 0, 0], ["La", "1b", 0, 0.5, 0.5016], ["La", "1c", 0.5, 0, 0.2097], ["La", "1d", 0.5, 0.5, 0.7117], ["Ni", "1a", 0, 0, 0.7947], ["Sn", "1a", 0, 0, 0.3578], ["Sn", "1a", 0, 0, 0.6541], ["Sn", "1b", 0, 0.5, 0.1597], ["Sn", "1b", 0, 0.5, 0.8626], ["Sn", "1c", 0.5, 0, 0.5502], ["Sn", "1c", 0.5, 0, 0.8619], ["Sn", "1d", 0.5, 0.5, 0.0541], ["Sn", "1d", 0.5, 0.5, 0.3536]], "relaxed_in": "r²SCAN", "starting_structure": "a calculated one from the Alexandria database", "slab": {"atoms": 13, "thickness_A": 17.9, "surface_cell": {"a": 4.48, "b": 4.56, "gamma": 90.0}}}, "values": {"mean_surface_energy_J_per_m2": 0.92, "work_function_eV": [2.18, 4.74], "mean_tensile_surface_stress_averaged_over_directions_N_per_m": 0.2, "outer_atoms_move_out_from_slab_middle_A": [{"La": -0.28}, {"Sn": -0.04}]}, "ground_state": {"method": "r²SCAN", "program": "dft", "energy_above_hull_meV_per_atom": 13, "magnetic_order": "none"}, "notes_on_the_results": {"notes": ["Another cut of this face gives 0.93 J/m², as the mean of its two sides."]}, "run_times": {"this_property": ["The learned potential PET-OMat, first guess at the structure, which DFT may not use (13 atoms): 8 s on 4 vCPUs (Intel Xeon).", "The learned potential PET-OMat, screening and relaxations of candidate slabs, 4 runs (at most 112 atoms): from 44 s (1 face) to 7.5 min (14 faces) on 16 vCPUs (AMD EPYC), summing to 10 min.", "r²SCAN relaxation in a fixed cell, 6 runs (cell with vacuum): from 33 s (13 atoms, 72 k-points, 6 steps) to 9.6 min (39 atoms, 24 k-points, 8 steps) on 16 vCPUs, summing to 25 min.", "r²SCAN single point, 9 runs: from 27 s (13 atoms, 156 k-points, cell with vacuum) to 5.0 min (39 atoms, 52 k-points, cell with vacuum) on 16 vCPUs, summing to 13 min.", "Together these used 13 vCPU-hours.", "These runs were for 6 cuts of its faces together."]}}